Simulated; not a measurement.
{"formula": "Hf5TaC4", "space_group": "C2/m", "property": "relaxed structure and formation energy", "method": {"name": "r²SCAN", "program": "dft", "known_error": "On alloys and other crystals with few anions or none in our tests, it missed measured formation enthalpies by 0.05 eV per atom and volumes by 1.5% on average. Its competing phases and elements may have used any of our builds. Put on one zero, their energies agreed within 0.13 meV per atom in nine of ten, but about one magnetic run in fifty ended in another state."}, "notes": ["A learned potential took the relaxation's first steps, and DFT finished it. No distortion of lower symmetry was looked for, except any that an order of spins or orbitals brings, so the crystal may be unstable against one.", "The values with spin–orbit coupling rest on a further run, with no atom moved. All the others leave it out.", "The hull is built from a list of measured and predicted phases of these elements, in the same method. Most of those were relaxed by a learned potential and then loosely by DFT, which in a few left the potential's cell as it was.", "In our tests the cohesive energies of 22 transition metals missed by 0.4 eV per atom on average, and a compound carries its elements' errors in proportion.", "The states at the Fermi level are averaged over about 0.1 eV.", "A label such as Hf1 counts that element's sites, in the structure's order.", "The formation energy is relative to hcp Hf, bcc Ta and graphite.", "Our list of phases has no other structure of this formula, so none was compared."], "values": {"formation_energy_eV_per_atom": -0.817, "energy_above_hull_meV_per_atom": 102, "cohesive_energy_eV_per_atom": 7.84, "band_gap_eV": 0.0, "states_at_fermi_level_per_eV_per_atom": 0.5, "unenhanced_sommerfeld_coefficient_mJ_per_K2_per_mol_of_atoms": 1.19, "density_g_per_cm3": 12.9, "volume_Å3_per_atom": 14.43, "magnetic_order": "none", "formation_energy_with_spin_orbit_eV_per_atom": -0.819, "band_gap_with_spin_orbit_eV": 0.0, "states_at_fermi_level_with_spin_orbit_per_eV_per_atom": 0.48, "dimensions_of_bonding": 3, "is_polar": false, "nearest_neighbours_Å": {"Hf–C": 2.22, "Ta–C": 2.26}, "neighbours": {"Hf1": "4 C at 2.33 Å, 10 Hf (4 at 3.25, 2 at 3.26 and 4 at 3.27 Å) and 2 Ta at 3.26 Å", "Hf2": "4 C (2 at 2.25, 1 at 2.27 and 1 at 2.29 Å), 10 Hf at 3.09 to 3.43 Å and 2 Ta at 3.18 Å", "Hf3": "3 C (1 at 2.22 and 2 at 2.24 Å), 10 Hf at 3.09 to 3.43 Å and 2 Ta at 3.17 Å", "Ta": "6 C (2 at 2.26 and 4 at 2.29 Å), 10 Hf (4 at 3.17, 4 at 3.18 and 2 at 3.26 Å) and 2 Ta at 3.26 Å [TaC₆ octahedron]", "C1": "5 Hf (2 at 2.24, 2 at 2.25 and 1 at 2.29 Å) and 1 Ta at 2.26 Å", "C2": "4 Hf (1 at 2.22, 1 at 2.27 and 2 at 2.33 Å) and 2 Ta at 2.29 Å"}, "lowest_mixture_of_other_formulas": [{"formula": "Hf6C5", "space_group": "C2/m", "share_of_atoms": 0.733, "formation_energy_eV_per_atom": -1.04, "structure_is_from": "Alexandria"}, {"formula": "Hf3C2", "space_group": "Fddd", "share_of_atoms": 0.167, "formation_energy_eV_per_atom": -0.929, "structure_is_from": "Alexandria"}, {"formula": "Ta", "space_group": "P-42_1m", "share_of_atoms": 0.1, "formation_energy_eV_per_atom": -0.01, "lies_below_the_elements_reference": true, "structure_is_from": "the Materials Project"}], "energy_above_that_mixture_meV_per_atom": 102}, "structure": {"cell": {"a": 13.998, "b": 3.261, "c": 6.519, "beta": 104.08}, "sites": [["Hf", "2a", 0, 0, 0], ["Hf", "4i", 0.3352, 0, 0.653], ["Hf", "4i", 0.3346, 0, 0.1784], ["Ta", "2c", 0, 0, 0.5], ["C", "4i", 0.1665, 0, 0.5865], ["C", "4i", 0.4978, 0, 0.2533]], "relaxed_in": "r²SCAN", "before_relaxation": {"source": "a calculated one from the Alexandria database", "space_group": "C2/m", "cell": {"a": 14.063, "b": 3.272, "c": 6.522, "beta": 103.93}, "sites": [["Hf", "2a", 0, 0, 0], ["Hf", "4i", 0.3349, 0, 0.6527], ["Hf", "4i", 0.3355, 0, 0.1781], ["Ta", "2c", 0, 0, 0.5], ["C", "4i", 0.1667, 0, 0.5875], ["C", "4i", 0.4983, 0, 0.2532]]}}, "notes_on_the_results": {"notes": ["Through its 4 C, Hf1 shares edges with 2 Hf and 2 Ta, and corners with 8 Hf (Hf–C–Hf 90 to 92°) and 4 Ta. Through its 4 C, Hf2 shares edges with 3 Hf and 2 Ta, and corners with 9 Hf (Hf–C–Hf 90 to 179°) and 1 Ta. Through its 3 C, Hf3 shares edges with 1 Hf and 2 Ta, and corners with 9 Hf (Hf–C–Hf 92 to 179°). Through its 6 C, Ta shares edges with 10 Hf and 2 Ta, and corners with 6 Hf.", "No lower state came from starting with parallel or opposed spins. The first, coarse run had moments, which died in the relaxation."]}, "run_times": {"relaxation_and_ground_state": ["The learned potential PET-MAD, first guess at the structure, which DFT may not use (10 atoms): 18 s on 4 vCPUs (AMD EPYC).", "r²SCAN single point, 11 runs: from 9 s (10 atoms, 240 k-points, light settings) to 1.9 min (20 atoms, 144 k-points, spin-polarised, light settings) on 4 vCPUs, summing to 6.4 min.", "r²SCAN single point, 2 runs (10 atoms, 240 k-points, spin-polarised, light settings): 18 to 30 s each on 16 vCPUs (AMD EPYC).", "r²SCAN relaxation (10 atoms, 288 k-points, spin-polarised, 5 steps): 27 s on 16 vCPUs (AMD EPYC).", "r²SCAN single point with band energies (10 atoms, 288 k-points, bands at 404 k-points): 30 s on 4 vCPUs (Intel Xeon 6975P-C).", "r²SCAN single point with density of states (10 atoms, 135 k-points, 1,080-point k-mesh for the density of states): 7 s on 16 vCPUs (Intel Xeon).", "r²SCAN+SOC single point with density of states (10 atoms, 135 k-points, 1,080-point k-mesh for the density of states): 58 s on 16 vCPUs (AMD EPYC).", "Together these used 66 vCPU-minutes."]}}